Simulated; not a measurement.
{"formula": "CaNi2As2", "space_group": "I4/mmm", "property": "surface energy and work function", "of": {"face": "(1 0 3)", "termination": "Ni, with As at 0.38 Å beneath it as cut"}, "method": {"name": "r²SCAN on a slab", "program": "dft", "known_error": "In our r²SCAN tests, work functions were 0.2 eV too low on average and up to 0.7 (37 faces of 16 crystals), and five elements' mean surface energies within 21% of measurement; compounds' are untested."}, "notes": ["The slab has no spin, so any moment that Ni would take up at the face is left out.", "The surface stress is rough: in our test on one face of a metal, it went from 0.8 to 1.9 N/m with the mesh and the thickness.", "The cut breaks 12.6 Ca–As (3.15 Å), 6.3 Ni–As (2.34 Å), 6.3 Ni–Ni (2.87 Å) and 3.1 As–As (2.63 Å) bonds per nm², for the two new faces together.", "The slab is bare and stoichiometric. A learned potential (PET-OMat) chose its cut and starting positions, from which r²SCAN relaxed it. A reconstruction may have been missed, and no other thickness was tried."], "structure": {"cell": {"a": 4.055, "c": 9.935}, "sites": [["Ca", "2a", 0, 0, 0], ["Ni", "4d", 0, 0.5, 0.25], ["As", "4e", 0, 0, 0.3678]], "relaxed_in": "r²SCAN", "starting_structure": "a calculated one from the Materials Project", "slab": {"atoms": 30, "thickness_A": 15.4, "surface_cell": {"a": 4.06, "b": 8.11, "gamma": 104.5}}}, "values": {"surface_energy_J_per_m2": 0.66, "work_function_eV": 4.02, "tensile_surface_stress_averaged_over_directions_N_per_m": 1.3, "outer_atoms_move_out_from_slab_middle_A": {"Ni": -0.44}}, "ground_state": {"method": "r²SCAN", "program": "dft", "energy_above_hull_meV_per_atom": 0, "magnetic_order": "none"}, "run_times": {"this_property": ["The learned potential PET-OMat, first guess at the structure, which DFT may not use (5 atoms): 9 s on 4 vCPUs (Intel Xeon).", "The learned potential PET-OMat, screening and relaxations of candidate slabs, 3 runs (at most 112 atoms): from 40 s (1 face) to 1.8 min (12 faces) on 16 vCPUs, summing to 3.3 min.", "r²SCAN relaxation in a fixed cell, 5 runs (cell with vacuum): from 29 s (20 atoms, 81 k-points, 5 steps) to 80 s (40 atoms, 36 k-points, 5 steps) on 16 vCPUs (AMD EPYC), summing to 4.9 min.", "r²SCAN single point, 7 runs: from 19 s (10 atoms, 1,372 k-points) to 84 s (30 atoms, 98 k-points, cell with vacuum) on 16 vCPUs (AMD EPYC), summing to 5.8 min.", "r²SCAN single point, 2 runs (5 atoms): 48 s (3,528 k-points) and 62 s (2,548 k-points) on 4 vCPUs (AMD EPYC).", "Together these used 3.9 vCPU-hours.", "These runs were for 5 cuts of its faces together."]}}